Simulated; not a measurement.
{"formula": "Rb2In3", "space_group": "I4/mmm", "property": "Bader charges", "method": {"name": "r²SCAN, with Bader's analysis of the density", "program": "our DFT code", "known_error": "In our tests on over 100 crystals, our DFT code's and VASP's mean charges of an element differed by 0.01 e in the median, and by about 0.3 e at most, in perchlorates, where our DFT code's match a calculation with all the electrons."}, "notes": ["Sites are numbered by element in the order of the structure's list, and are given only where an element's atoms differ by 0.05 e or more.", "A Bader charge is not an oxidation state: in a salt it's usually smaller, and in an alloy it also counts how the atoms share the space.", "Our own script averages the atoms' charges, and gives any maximum of the density on a bond between two like atoms of a non-metal or metalloid to those atoms."], "caution": "The crystal's structure or ground state is in some doubt; see the notes after the results.", "structure": {"cell": {"a": 6.914, "c": 15.941}, "sites": [["Rb", "4d", 0, 0.5, 0.25], ["Rb", "4e", 0, 0, 0.3905], ["In", "4e", 0, 0, 0.1468], ["In", "8i", 0.2956, 0, 0]], "relaxed_in": "r²SCAN", "starting_structure": "a calculated one from the Materials Project"}, "values": {"mean_charges_e": {"Rb": 0.71, "In": -0.48}, "charges_of_unlike_sites_e": {"In1": -0.64, "In2": -0.4}, "mean_basin_volumes_Å3": {"Rb": 33.3, "In": 41.3}}, "ground_state": {"method": "r²SCAN", "program": "our DFT code", "energy_above_hull_meV_per_atom": 0, "magnetic_order": "none"}, "notes_on_the_results": {"notes": ["The remaining notes are on the crystal's structure and ground state.", "In r²SCAN, a gap as narrow as this crystal's is often half the real one, or less."]}, "run_times": {"this_property": ["Our DFT code, r²SCAN single point with Bader charges (10 atoms, 147 k-points): 12 s on 4 vCPUs (AMD EPYC)."]}}